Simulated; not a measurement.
{"step": "CHNH2* → NH2* + CH*", "face": "RuAl(110)", "about": "Part of a network of reactions for the thermal atomic layer deposition of RuAl on itself. The slab was cut from the crystal at rev-vdW-DF2's lattice (a = 2.993 Å), and is 6.3 Å thick, with its lowest 50% of atoms held and Al and Ru outermost. In rev-vdW-DF2 its surface energy is 42% above that of the lowest face that was tried, (100), at chemical potentials midway between those of the film's equilibria with its two neighbouring solids. In rev-vdW-DF2's tests of this slab with Cl, CO and an adatom, a finer k-mesh than the energies' moved an energy of adsorption by up to 0.007 eV (0.4%), a wider cell (where the site was the same) by 0.01 eV (0.6%), and more held layers by 0.05 eV (2.7%), where the percentages are of those energies' mean size. The clean slab has no moment in rev-vdW-DF2, but r²SCAN+rVV10 has a magnetic state that is 1 meV an atom lower, which isn't used.", "method": "Plane-wave PAW DFT in our DFT code. rev-vdW-DF2 made the structures and vibrations, from starts that learned potentials proposed, and r²SCAN+rVV10, optB88-vdW and RPBE are single points on those structures. optB88-vdW is close kin to rev-vdW-DF2, so their agreement shows little, and RPBE has no dispersion, so it binds large fragments too weakly. A star marks what is adsorbed. Each fragment is alone in its cell on a clean face, where a film that grows is crowded and rough. Energies are electronic, with no zero-point energy unless they say so. The slab is Al32Ru32, with its lowest 32 atoms held, in a cell of 1.01 nm² by 22.5 Å, with a dipole correction. Its k-mesh is 2×2 shifted for structures and 3×3 for energies, which are extrapolated from a Gaussian smearing of 0.2 eV. Each energy had a search for lower electronic states. rev-vdW-DF2's also tested for a magnet, and the other methods have spin only where it found one. Wavenumbers are with the slab held still, so by the reduced mass the stretch of a bond to one of its atoms is too low, by up to about half where that atom is much the lighter. Reactants and products are each at their lowest found, and apart, from runs that aren't among those timed here. Atoms count as bonded within 1.22 times the sum of their covalent radii plus 0.1 Å, and hollows of different stacking aren't told apart.", "search": "The learned potential PET-MAD began 18 scans and 40 guesses with the bonds half made, and refined the lowest, which it also tried at 24 other places. Another learned potential climbed from 32 copies of the lowest tops. DFT tried 1 of the lowest paths, and a lower one may exist. Moves between sites and conformers are taken to be faster than the step. One calculator jumped between all these structures, which is the likely cause of any warning on its trajectory's energy.", "known_errors": ["Against 15 barriers of small molecules on Ru, Rh, Ir and NiAl, derived from measurements (three are those of functionals that match molecular beams, one of them RPBE), the mean absolute error was 0.41 eV (46% of the mean size) in rev-vdW-DF2, 0.50 (55%) in r²SCAN+rVV10, 0.35 (39%) in optB88-vdW and 0.16 (18%) in RPBE. On average rev-vdW-DF2 put the 7 from the gas 0.56 eV (77%) too low, the 5 splittings on the surface 0.29 eV (31%) too low and the 3 recombinations 0.28 eV (22%) too high. In rev-vdW-DF2, 29 differences between them of over 0.2 eV (0.87 on average) were 58% off, and 86% had the right sign. So rev-vdW-DF2 missed our pass mark (0.2 eV and 25%, with differences under 50% off and 85% right in sign). RPBE met it. Trends between faces are barely tested. No measured case had a halogen, a precursor or a large ligand, or was on Mo or a silicide.", "A random 162 steps were searched again on PET-MAD alone, about three times as hard and from another seed. In rev-vdW-DF2 its top was over 0.1 eV lower (about 14% of a typical barrier) in 24, and that much higher in 11. Only 10 of the lower ones were converged saddles that lead to the products, and those were at most 0.5 eV lower.", "As a test of the program alone, VASP made r²SCAN+rVV10 single points on the same structures for 1099 steps of smaller fragments without spin. Its barriers differed from our DFT code's by a mean 0.004 eV (0.6% of their mean size), and by at most 0.03."], "outcome": "The top is a saddle that was converged on DFT's forces, with a negative curvature along its mode. DFT relaxations from its two sides gave the structures before and after it. Those could stop at 0.05 eV/Å, so either may be a shelf and no true minimum.", "top_above_the_reactants_eV": {"rev-vdW-DF2": 0.44, "r²SCAN+rVV10": 0.42, "optB88-vdW": 0.41, "RPBE": 0.44, "range": "0.03 eV, 7% of their mean size (0.03 eV without RPBE)"}, "reaction_energy_eV": {"rev-vdW-DF2": -0.67, "r²SCAN+rVV10": -0.82, "optB88-vdW": -0.63, "RPBE": -0.64, "range": "0.19 eV, 28% of their mean size (0.19 eV without RPBE)", "signs": "agree"}, "rates": {"about": "By transition-state theory, at kT/h over the highest in free energy of the top and the two sides, with no tunnelling, diffusion or count of equivalent paths. Where two fragments meet, a constant is per site, and is to be multiplied by both coverages. The adsorbate's atoms vibrate harmonically on a rigid slab, with imaginary modes and those under 50 cm⁻¹ raised to that, which understates the entropy of what is loosely bound.", "°C": [200, 300, 400], "forward": {"rev-vdW-DF2_zero_point_change_to_the_top_eV": -0.09, "rev-vdW-DF2_prefactor_over_the_top_at_300_°C_per_s": "1.7e+13", "log10_rate_constant_per_s": {"rev-vdW-DF2": [9.4, 10.1, 10.7], "r²SCAN+rVV10": [9.6, 10.3, 10.8], "optB88-vdW": [9.7, 10.4, 10.9], "RPBE": [9.4, 10.1, 10.7], "range": [0.3, 0.3, 0.2], "range_without_RPBE": [0.3, 0.3, 0.2]}}, "backward": {"rev-vdW-DF2_zero_point_change_to_the_top_eV": -0.02, "rev-vdW-DF2_prefactor_over_the_top_at_300_°C_per_s": "7.6e+12", "log10_rate_constant_per_s": {"rev-vdW-DF2": [1.3, 3.3, 4.8], "r²SCAN+rVV10": [-0.1, 2.2, 3.8], "optB88-vdW": [2.0, 3.9, 5.3], "RPBE": [1.5, 3.6, 5.0], "range": [2.1, 1.7, 1.5], "range_without_RPBE": [2.1, 1.7, 1.5]}}}, "in_rev-vdW-DF2": {"apart": {"CHNH2*": "C to 1 Al and 2 Ru; N to 1 Al", "CH*": "C to 2 Al and 2 Ru", "NH2*": "N to 2 Ru"}, "along_the_path": {"before": {"eV_against_the_top_on_the_structures_mesh": -0.43, "parting_C1–N3_Å": 1.51, "bonded": "C to 1 Al and 2 Ru; N to 1 Al"}, "top": {"eV_against_the_top_on_the_structures_mesh": 0.0, "parting_C1–N3_Å": 2.04, "bonded": "C to 1 Al and 2 Ru; N to 1 Al"}, "after": {"eV_against_the_top_on_the_structures_mesh": -1.13, "parting_C1–N3_Å": 3.27, "bonded": "C to 2 Al and 2 Ru; N to 1 Al and 1 Ru"}}, "at_the_top": {"bonds_to_the_slab_Å": {"C1–Ru(s)": [1.98, 1.98], "C1–Al(s)": [2.35], "N3–Al(s)": [1.91]}, "own_bonds_Å": {"C1–H2": 1.1, "N3–H4": 1.03, "N3–H5": 1.03}, "bader_charge_e": -0.92, "bader_charges_e": {"C1": -0.51, "H2": 0.07, "N3": -1.2, "H4": 0.36, "H5": 0.36}, "work_function_eV": {"clean": 4.91, "with_it": 4.37}, "d_band_centre_of_the_bonded_atoms_when_clean_eV": -0.83, "largest_move_of_a_slab_atom_Å": 0.1, "wavenumbers_cm-1": "372i 126 160 471 477 527 595 624 639 692 933 1485 2962 3331 3442", "structure_Å": "C1 0.00 0.00 1.32; H2 -0.33 0.24 2.34; N3 1.58 -1.11 1.97; H4 1.20 -1.88 2.54; H5 2.17 -0.51 2.54; Al(s) 1.62 -1.15 0.06; Ru(s) 0.71 1.35 0.05; Ru(s) -1.03 -1.12 0.05"}}, "run_times": ["a search for a fragment's poses with the learned potential PET-MAD (69 atoms): 166 s on 16 vCPUs (Intel Xeon).", "a search for a step's saddles with the learned potential PET-MAD (69 atoms): 431 s on 16 vCPUs (AMD EPYC).", "rev-vdW-DF2 search for a saddle and its ends in our DFT code, with the learned potential PET-MAD choosing the steps (69 atoms): 355 s on 16 vCPUs (AMD EPYC).", "rev-vdW-DF2 relaxation of a slab in our DFT code (64 atoms): 22 s on 16 vCPUs (AMD EPYC).", "rev-vdW-DF2 single point on a slab in our DFT code, with a search for lower electronic states, 3 runs (64 to 69 atoms): 40 to 566 s each on 16 vCPUs (Intel Xeon).", "r²SCAN+rVV10 single point on a slab in our DFT code, with a search for lower electronic states, 2 runs (64 to 69 atoms): 60 to 101 s each on 16 vCPUs (AMD EPYC, Intel Xeon).", "optB88-vdW single point on a slab in our DFT code, with a search for lower electronic states, 2 runs (64 to 69 atoms): 61 to 67 s each on 16 vCPUs (AMD EPYC, Intel Xeon).", "RPBE single point on a slab in our DFT code, with a search for lower electronic states, 2 runs (64 to 69 atoms): 22 to 52 s each on 16 vCPUs (Intel Xeon).", "searches for saddles and their ends with a learned potential, and not DFT (69 atoms): 19 s on one shared H100.", "rev-vdW-DF2 force constants of an adsorbate by finite differences in our DFT code (69 atoms): 284 s on 16 vCPUs (AMD EPYC)."]}